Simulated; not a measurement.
{"formula": "CsAuTe", "space_group": "Pmma", "property": "band gap", "method": {"name": "HSE06, without phonons or spin–orbit coupling, but for the values that name the coupling", "program": "dft", "known_error": "In our tests on 150 semiconductors to which it gave 1 to 4 eV, HSE06 missed the measured gap by 0.3 eV on average, and was up to about 1 eV too narrow in ionic ones."}, "notes": ["The change that spin–orbit coupling makes to the gap is from HSE06 made self-consistent with it.", "In our tests on 16 gaps under 4 eV, HSE06 with the coupling was 0.2 eV narrower than measured on average, and it can be 1 eV narrower in an ionic crystal."], "caution": "The crystal's structure or ground state is in some doubt; see the notes after the results.", "values": {"band_gap_eV": 1.78, "gap_type": "direct", "valence_top_at": "Γ", "conduction_bottom_at": "Γ", "least_direct_gap_eV": 1.78, "band_gap_with_spin_orbit_eV": 1.65, "least_direct_gap_with_spin_orbit_eV": 1.65}, "structure": {"cell": {"a": 6.049, "b": 5.32, "c": 7.251}, "sites": [["Cs", "2e", 0.25, 0, 0.2883], ["Au", "2b", 0, 0.5, 0], ["Te", "2f", 0.25, 0.5, 0.7054]], "relaxed_in": "r²SCAN+rVV10", "starting_structure": "a calculated one from the Materials Project"}, "ground_state": {"method": "r²SCAN+rVV10", "program": "dft", "energy_above_hull_meV_per_atom": 0, "band_gap_eV": 1.39, "band_gap_with_spin_orbit_eV": 1.26, "magnetic_order": "none"}, "notes_on_the_results": {"notes": ["The remaining notes are on the crystal's structure and ground state.", "The crystal's relaxation moved far from the starting structure.", "Learned potentials relaxed some other structures of this formula and put them higher, and DFT didn't calculate them, so one may still be lower."]}, "run_times": {"this_property": ["HSE06 single point with band energies (6 atoms, 90 k-points, bands at 2 k-points): 21 s on 16 vCPUs (AMD EPYC).", "HSE06 single point (6 atoms, 16 k-points): 9 s on 16 vCPUs (AMD EPYC).", "HSE06+SOC single point (6 atoms, 16 k-points): 37 s on 16 vCPUs (AMD EPYC).", "Together these used 18 vCPU-minutes."]}}